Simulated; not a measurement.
{"title": "Al in place of Ge, by its depth in Ge(001)-2×1, strained by −3.0% in its plane", "sort": "surface segregation", "process": "epitaxy on Ge from the vapour, or its doping, pretreatment or contamination", "equation": "Al (deep) + Ge (shallow) → Al (shallow) + Ge (deep)", "surface": "Ge(001)-2×1, strained by −3.0% in its plane: rows of dimers, four to a cell. It is clean.", "series": [{"series": "surface segregation, as the dopant changes (crystal: Ge; face: (001)-2×1; cover: none; strain: strained by −3.0% in its plane; in a cell of four dimers)", "what_changes": "the dopant", "here": "Al"}, {"series": "surface segregation, as the strain changes (dopant: Al; crystal: Ge; face: (001)-2×1; cover: none; in a cell of four dimers)", "what_changes": "the strain", "here": "strained by −3.0% in its plane"}, {"series": "surface segregation, as the crystal changes (dopant: Al; face: (001)-2×1; cover: none; strain: strained by −3.0% in its plane)", "what_changes": "the crystal", "here": "Ge, in a cell of four dimers"}], "method": {"slab": "The slab has 14 atomic layers, and was built, before its strain, at the bulk's r²SCAN+rVV10 lattice constants. Its lowest two layers are held, as is the underside's ending of H. The top's reconstruction and cover were chosen, and weren't tested against others. The dopant was relaxed from the lattice's sites. No other form, such as an interstitial, was searched for. For this record DFT relaxed all but the 32 held atoms of the slab's 128 (AlGe₁₁₁H₁₆), in a periodic cell of 10.97 by 10.97 Å at 90° (1.20 nm²) that is 32.5 Å high.", "dft": "Plane-wave PAW DFT in our DFT code, with a cutoff of 510 eV (around which the plane waves fade out), a 2×2 mesh of k-points shifted from Γ by 0.5 and 0.5 of a step, Gaussian smearing of 0.02 eV and a dipole correction. Structures were converged on r²SCAN+rVV10's own forces, to 0.03 eV/Å unless a doubt says otherwise, by our optimiser, in which a learned potential only chooses the next point. Each energy is then a single point with a search for lower electronic states, magnetic ones included. The values in HSE06-D3(BJ), rev-vdW-DF2 and RPBE are such single points on r²SCAN+rVV10's structures, and not those methods' own minima or saddles. RPBE has no dispersion term, so can put a state that dispersion binds, as it does a large adsorbed molecule, far too high.", "search": "Each slab was relaxed by DFT from the built lattice, with no search for rebuilt forms, so a lower form may exist.", "warnings": "The optimiser's points go through the program's interface for dynamics, which can warn of a trajectory's energy whenever the search jumps to an unrelated structure. A real change of electronic state at a given structure shows against its single point, and is then listed as a doubt."}, "known_errors": ["This sort of step missed our check against measurements. Against 6 measured segregation enthalpies on Si(001) and Ge(001), r²SCAN+rVV10 was off by 0.29 eV on average (53% of their mean size), and too low in 4. On the same structures the error was 0.30 eV (53%) in HSE06-D3(BJ), 0.26 eV (47%) in rev-vdW-DF2, 0.28 eV (51%) in RPBE. Of 9 differences over 0.3 eV between those cases, r²SCAN+rVV10 had the right sign in 8, and was off by 0.39 eV (72%) on average. The references are all one laboratory's, from growth that may not have reached equilibrium, and no compound was checked.", "On our structures, mostly of non-metals, VASP's single points repeated 133 of r²SCAN+rVV10's barriers to 0.008 eV on average (1% of their mean size), and 159 reaction energies to 0.012 eV (1%). A finer k-mesh moved such values by under 0.01 eV on average (under 1%), and by 0.17 eV at most.", "Segregation energies can depend more on the k-mesh than that average, where the dopant gives a carrier. A dopant can also give its carrier to the surface's own states, and its energy then needn't have levelled off by the deep reference's layer.", "Energies are electronic ones, extrapolated to no smearing, with no zero-point, thermal or entropy terms and no spin–orbit coupling. They hold for this slab and coverage, and the slab's size wasn't varied for this case."], "values": [{"quantity": "segregation energy to the top atomic layer", "definition": "The neutral slab's energy with the Al atom there, less that with it in the ninth atomic layer, so it's negative where the shallower site is favoured. There is one Al atom to 120 Å² of the face, so neither state is the dilute bulk's.", "eV": {"r²SCAN+rVV10": -0.33, "HSE06-D3(BJ)": -0.37, "rev-vdW-DF2": -0.21, "RPBE": -0.25}, "agreement": "The slab's 3 methods with dispersion agree on the sign, and span 0.16 eV, or 48% of r²SCAN+rVV10's value. RPBE, without dispersion, has the same sign as r²SCAN+rVV10."}, {"quantity": "segregation energy to the second atomic layer", "definition": "As for the value before, at this site.", "eV": {"r²SCAN+rVV10": -0.07, "HSE06-D3(BJ)": -0.06, "rev-vdW-DF2": -0.02, "RPBE": -0.05}, "agreement": "The slab's 3 methods with dispersion agree on the sign, and span 0.05 eV. RPBE, without dispersion, has the same sign as r²SCAN+rVV10."}, {"quantity": "segregation energy to the third atomic layer (between the dimer rows)", "definition": "As for the value before, at this site.", "eV": {"r²SCAN+rVV10": -0.21, "HSE06-D3(BJ)": -0.21, "rev-vdW-DF2": -0.16, "RPBE": -0.19}, "agreement": "The slab's 3 methods with dispersion agree on the sign, and span 0.05 eV, or 24% of r²SCAN+rVV10's value. RPBE, without dispersion, has the same sign as r²SCAN+rVV10."}, {"quantity": "segregation energy to the third atomic layer (under a dimer row)", "definition": "As for the value before, at this site.", "eV": {"r²SCAN+rVV10": -0.15, "HSE06-D3(BJ)": -0.1, "rev-vdW-DF2": -0.08, "RPBE": -0.12}, "agreement": "The slab's 3 methods with dispersion agree on the sign, and span 0.07 eV, or 47% of r²SCAN+rVV10's value. RPBE, without dispersion, has the same sign as r²SCAN+rVV10."}, {"quantity": "segregation energy to the fourth atomic layer (between the dimer rows)", "definition": "As for the value before, at this site.", "eV": {"r²SCAN+rVV10": -0.08, "HSE06-D3(BJ)": -0.1, "rev-vdW-DF2": -0.05, "RPBE": -0.08}, "agreement": "The slab's 3 methods with dispersion agree on the sign, and span 0.05 eV. RPBE, without dispersion, has the same sign as r²SCAN+rVV10."}, {"quantity": "segregation energy to the fourth atomic layer (under a dimer row)", "definition": "As for the value before, at this site.", "eV": {"r²SCAN+rVV10": 0.06, "HSE06-D3(BJ)": 0.03, "rev-vdW-DF2": 0.05, "RPBE": 0.02}, "agreement": "The slab's 3 methods with dispersion agree on the sign, and span 0.03 eV."}, {"quantity": "segregation energy to the sixth atomic layer", "definition": "As for the value before, at this site.", "eV": {"r²SCAN+rVV10": -0.01, "HSE06-D3(BJ)": -0.02, "rev-vdW-DF2": 0.0, "RPBE": -0.02}, "agreement": "The slab's 3 methods with dispersion span 0.02 eV."}], "notes": ["In HSE06-D3(BJ) the total moment of 8 of the states doesn't fit the number of electrons, since levels are partly filled over the k-points. A state with a gap may lie lower in that method."], "states": {"about": "All of these are r²SCAN+rVV10's, unless a key names another method. An atom's number is its place in the cell, and a bonded neighbour is any atom within about 1.3 times the sum of the covalent radii, which at a saddle can be a mere contact. Bader's charges are left out where their basins were doubtful, and on a slab with covalent bonds between like atoms, where their signs can mislead. Löwdin's are on another scale, and are too positive by the electrons that their orbitals miss, as their mean shows. A slab's gap and edges are those of the whole thin slab at its k-points, surface states and underside included, so they aren't the material's own. Those points omit Γ, so they can overstate even the slab's gap, and serve only to compare states. The dipole is the whole cell's, and is positive where its positive end is on top.", "each": [{"state": "Al in the top atomic layer", "formula": "AlGe₁₁₁H₁₆", "forms_relaxed_by_dft": 2, "bonded_neighbours_Å": {"Al6": "Ge12 2.48, Ge13 2.48, Ge8 2.53"}, "loewdin_charges_e": {"Al6": 0.34, "mean of all atoms": 0.03}, "gap_eV": {"r²SCAN+rVV10": 0.0, "HSE06-D3(BJ)": 0.0}, "dipole_e_Å": -0.21, "positions_Å": "Al6 6.32 6.32 25.36; Ge8 8.02 8.01 26.18; Ge12 6.96 4.11 24.46; Ge13 4.10 6.96 24.46"}, {"state": "Al in the second atomic layer", "formula": "AlGe₁₁₁H₁₆", "forms_relaxed_by_dft": 4, "bonded_neighbours_Å": {"Al12": "Ge6 2.44, Ge20 2.46, Ge4 2.50, Ge22 2.55"}, "loewdin_charges_e": {"Al12": 0.16, "mean of all atoms": 0.03}, "gap_eV": {"r²SCAN+rVV10": 0.0, "HSE06-D3(BJ)": 0.0}, "dipole_e_Å": -0.28, "positions_Å": "Ge4 8.81 2.99 26.21; Ge6 6.32 6.09 25.29; Al12 7.12 3.89 24.60; Ge20 5.55 2.74 23.09; Ge22 8.13 5.53 22.92"}, {"state": "Al in the third atomic layer (between the dimer rows)", "formula": "AlGe₁₁₁H₁₆", "forms_relaxed_by_dft": 2, "bonded_neighbours_Å": {"Al20": "Ge9 2.44, Ge12 2.44, Ge26 2.46, Ge27 2.47"}, "loewdin_charges_e": {"Al20": 0.16, "mean of all atoms": 0.03}, "gap_eV": {"r²SCAN+rVV10": 0.0, "HSE06-D3(BJ)": 0.0}, "dipole_e_Å": -0.23, "positions_Å": "Ge9 3.95 1.46 24.52; Ge12 7.03 4.03 24.52; Al20 5.49 2.74 23.13; Ge26 6.80 1.38 21.55; Ge27 4.17 4.11 21.55"}, {"state": "Al in the third atomic layer (under a dimer row)", "formula": "AlGe₁₁₁H₁₆", "forms_relaxed_by_dft": 2, "bonded_neighbours_Å": {"Al22": "Ge28 2.47, Ge30 2.47, Ge14 2.54, Ge12 2.54, Ge6 3.02, Ge5 3.02"}, "loewdin_charges_e": {"Al22": 0.17, "mean of all atoms": 0.03}, "gap_eV": {"r²SCAN+rVV10": 0.0, "HSE06-D3(BJ)": 0.0}, "dipole_e_Å": -0.29, "positions_Å": "Ge5 10.26 4.91 25.24; Ge6 6.20 6.06 25.24; Ge12 6.94 3.92 24.60; Ge14 9.52 7.05 24.60; Al22 8.23 5.49 23.08; Ge28 9.49 4.14 21.44; Ge30 6.97 6.84 21.44"}, {"state": "Al in the fourth atomic layer (between the dimer rows)", "formula": "AlGe₁₁₁H₁₆", "forms_relaxed_by_dft": 2, "bonded_neighbours_Å": {"Al27": "Ge38 2.42, Ge35 2.44, Ge21 2.45, Ge20 2.45"}, "loewdin_charges_e": {"Al27": 0.16, "mean of all atoms": 0.03}, "gap_eV": {"r²SCAN+rVV10": 0.0, "HSE06-D3(BJ)": 0.0}, "dipole_e_Å": -0.16, "positions_Å": "Ge20 5.48 2.76 23.09; Ge21 2.76 5.48 23.09; Al27 4.15 4.15 21.57; Ge35 2.81 2.81 20.03; Ge38 5.46 5.46 20.02"}, {"state": "Al in the fourth atomic layer (under a dimer row)", "formula": "AlGe₁₁₁H₁₆", "forms_relaxed_by_dft": 2, "bonded_neighbours_Å": {"Al30": "Ge40 2.40, Ge38 2.42, Ge22 2.44, Ge24 2.45"}, "loewdin_charges_e": {"Al30": 0.14, "mean of all atoms": 0.03}, "gap_eV": {"r²SCAN+rVV10": 0.0, "HSE06-D3(BJ)": 0.0}, "dipole_e_Å": -0.2, "positions_Å": "Ge22 8.26 5.46 22.89; Ge24 5.46 8.26 22.89; Al30 6.90 6.91 21.46; Ge38 5.50 5.50 20.07; Ge40 8.27 8.28 20.05"}, {"state": "Al in the sixth atomic layer", "formula": "AlGe₁₁₁H₁₆", "forms_relaxed_by_dft": 2, "bonded_neighbours_Å": {"Al44": "Ge52 2.41, Ge54 2.42, Ge38 2.43, Ge36 2.43"}, "loewdin_charges_e": {"Al44": 0.15, "mean of all atoms": 0.03}, "gap_eV": {"r²SCAN+rVV10": 0.0, "HSE06-D3(BJ)": 0.0}, "dipole_e_Å": -0.1, "positions_Å": "Ge36 8.16 2.68 20.06; Ge38 5.47 5.47 20.06; Al44 6.84 4.09 18.59; Ge52 5.50 2.76 17.10; Ge54 8.23 5.48 17.17"}, {"state": "Al in the ninth atomic layer", "formula": "AlGe₁₁₁H₁₆", "forms_relaxed_by_dft": 2, "bonded_neighbours_Å": {"Al70": "Ge59 2.41, Ge62 2.41, Ge76 2.43, Ge77 2.43"}, "loewdin_charges_e": {"Al70": 0.14, "mean of all atoms": 0.03}, "gap_eV": {"r²SCAN+rVV10": 0.0, "HSE06-D3(BJ)": 0.0}, "dipole_e_Å": 0.0, "positions_Å": "Ge59 4.12 4.12 15.67; Ge62 6.86 6.86 15.73; Al70 5.50 5.50 14.26; Ge76 6.85 4.13 12.78; Ge77 4.13 6.85 12.78"}]}, "run_times": ["r²SCAN+rVV10 relaxation in our DFT code, with the learned potential PET-MAD choosing the steps, 18 runs (128 atoms): 267 to 1,548 s each on 32 vCPUs (AMD EPYC, Intel Xeon).", "r²SCAN+rVV10 single point in our DFT code, with a search for lower electronic states, 18 runs (128 atoms): 191 to 631 s each on 32 vCPUs (AMD EPYC, AMD EPYC 9755, Intel Xeon).", "rev-vdW-DF2 single point in our DFT code, with a search for lower electronic states, 8 runs (128 atoms): 155 to 1,006 s each on 32 vCPUs (AMD EPYC, Intel Xeon).", "RPBE single point in our DFT code, with a search for lower electronic states, 8 runs (128 atoms): 118 to 523 s each on 32 vCPUs (AMD EPYC, Intel Xeon).", "HSE06-D3(BJ) single point in our DFT code, with a search for lower electronic states, 6 runs (128 atoms): 579 to 809 s each on 60 vCPUs (AMD EPYC).", "HSE06-D3(BJ) single point in our DFT code, with a search for lower electronic states, 2 runs (128 atoms): 39 to 40 s each on one H100."]}